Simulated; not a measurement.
{"formula": "Ag3BiO4", "space_group": "P-43n", "property": "band gap", "method": {"name": "HSE06, without phonons or spin–orbit coupling, but for the values that name the coupling", "program": "dft", "known_error": "In our tests HSE06 closed several narrow gaps, of up to 0.3 eV, and an optical one of 0.75 eV. A zero can also be false where the real crystal has a lower symmetry."}, "notes": ["The calculation keeps the crystal's symmetry, so it could miss a gap that needs orbitals or charges to order, or atoms to pair."], "structure": {"cell": {"a": 6.133}, "sites": [["Ag", "6c", 0.25, 0.5, 0], ["Bi", "2a", 0, 0, 0], ["O", "8e", 0.2209, 0.2209, 0.2209]], "relaxed_in": "r²SCAN", "starting_structure": "a guess, made by putting other elements into another crystal's structure, and relaxing or resizing it with learned potentials"}, "values": {"band_gap_eV": 0.0, "band_gap_with_spin_orbit_eV": 0.0}, "ground_state": {"method": "r²SCAN", "program": "dft", "energy_above_hull_meV_per_atom": 98, "band_gap_eV": 0.0, "band_gap_with_spin_orbit_eV": 0.0, "magnetic_order": "none"}, "notes_on_the_results": {"notes": ["When HSE06 is made self-consistent with spin–orbit coupling, there is still no gap."]}, "run_times": {"this_property": ["HSE06 single point with band energies (16 atoms, 54 k-points, bands at 3 k-points): 59 s on 16 vCPUs (AMD EPYC).", "HSE06 single point (16 atoms, 54 k-points): 27 s on 16 vCPUs (AMD EPYC).", "r²SCAN+SOC single point with band energies (16 atoms, 128 k-points, with a search for the band edges over many further k-points): 21 s on 16 vCPUs (AMD EPYC).", "HSE06+SOC single point with band energies (16 atoms, 54 k-points, bands at 1 k-point): 2.7 min on 32 vCPUs (AMD EPYC).", "Together these used 1.9 vCPU-hours."]}}